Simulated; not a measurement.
{"formula": "Hf6NiSi2", "space_group": "P-62m", "property": "relaxed structure and formation energy", "method": {"name": "r²SCAN", "program": "dft", "known_error": "On alloys and other crystals with few anions or none in our tests, it missed measured formation enthalpies by 0.05 eV per atom and volumes by 1.5% on average. Its competing phases and elements may have used any of our builds. Put on one zero, their energies agreed within 0.13 meV per atom in nine of ten, but about one magnetic run in fifty ended in another state."}, "notes": ["A learned potential took the relaxation's first steps, and DFT finished it. No distortion of lower symmetry was looked for, except any that an order of spins or orbitals brings, so the crystal may be unstable against one.", "The values with spin–orbit coupling rest on a further run, with no atom moved. All the others leave it out.", "The hull is built from a list of measured and predicted phases of these elements, in the same method. Most of those were relaxed by a learned potential and then loosely by DFT, which in a few left the potential's cell as it was.", "In our tests the cohesive energies of 22 transition metals missed by 0.4 eV per atom on average, and a compound carries its elements' errors in proportion.", "The states at the Fermi level are averaged over about 0.1 eV.", "A label such as Hf1 counts that element's sites, in the structure's order.", "The formation energy is relative to hcp Hf, ferromagnetic fcc Ni and diamond Si.", "Our list of phases has no other structure of this formula, so none was compared."], "values": {"formation_energy_eV_per_atom": -0.57, "energy_above_hull_meV_per_atom": 68, "cohesive_energy_eV_per_atom": 6.37, "band_gap_eV": 0.0, "states_at_fermi_level_per_eV_per_atom": 0.7, "unenhanced_sommerfeld_coefficient_mJ_per_K2_per_mol_of_atoms": 1.64, "density_g_per_cm3": 11.81, "volume_Å3_per_atom": 18.53, "magnetic_order": "none", "formation_energy_with_spin_orbit_eV_per_atom": -0.575, "band_gap_with_spin_orbit_eV": 0.0, "states_at_fermi_level_with_spin_orbit_per_eV_per_atom": 0.72, "dimensions_of_bonding": 3, "is_polar": false, "nearest_neighbours_Å": {"Hf–Ni": 2.56, "Hf–Si": 2.83}, "neighbours": {"Hf1": "4 Si at 2.85 Å, 1 Ni at 3.04 Å and 8 Hf (2 at 3.06, 4 at 3.18 and 2 at 3.46 Å)", "Hf2": "2 Ni at 2.56 Å (85° apart), 2 Si at 2.83 Å and 10 Hf at 3.06 to 3.46 Å", "Ni": "9 Hf (6 at 2.56 and 3 at 3.04 Å)", "Si": "9 Hf (3 at 2.83 and 6 at 2.85 Å)"}, "shortest_distances_of_other_pairs_Å": {"Ni–Ni": 3.46, "Si–Si": 3.46}, "lowest_mixture_of_other_formulas": [{"formula": "Hf2Si", "space_group": "I4/mcm", "share_of_atoms": 0.667, "formation_energy_eV_per_atom": -0.789, "structure_is_from": "the Materials Project"}, {"formula": "HfNi", "space_group": "Cmcm", "share_of_atoms": 0.222, "formation_energy_eV_per_atom": -0.5, "structure_is_from": "the Materials Project"}, {"formula": "Hf", "share_of_atoms": 0.111}], "energy_above_that_mixture_meV_per_atom": 68}, "structure": {"cell": {"a": 7.456, "c": 3.464}, "sites": [["Hf", "3f", 0.4083, 0, 0], ["Hf", "3g", 0.7471, 0, 0.5], ["Ni", "1a", 0, 0, 0], ["Si", "2d", "1/3", "2/3", 0.5]], "relaxed_in": "r²SCAN", "before_relaxation": {"source": "a calculated one from the Alexandria database", "space_group": "P-62m", "cell": {"a": 7.471, "c": 3.461}, "sites": [["Hf", "3f", 0.4078, 0, 0], ["Hf", "3g", 0.7454, 0, 0.5], ["Ni", "1a", 0, 0, 0], ["Si", "2d", "1/3", "2/3", 0.5]]}}, "notes_on_the_results": {"notes": ["No lower state came from starting with parallel or opposed spins."]}, "run_times": {"relaxation_and_ground_state": ["The learned potential PET-OMat, first guess at the structure, which DFT may not use (9 atoms): 7 s on 4 vCPUs (Intel Xeon).", "r²SCAN single point, 10 runs (9 atoms): from 26 s (250 k-points, light settings) to 80 s (250 k-points, spin-polarised, light settings) on 4 vCPUs (Intel Xeon), summing to 8.6 min.", "r²SCAN single point, 2 runs (18 atoms, spin-polarised, light settings): 28 s (180 k-points) and 31 s (5×5×5 k-mesh) on 16 vCPUs.", "r²SCAN relaxation (9 atoms, 275 k-points, 6 steps): 63 s on 4 vCPUs (Intel Xeon).", "r²SCAN relaxation (9 atoms, 686 k-points, 4 steps): 36 s on 16 vCPUs (Intel Xeon).", "r²SCAN single point with band energies (9 atoms, 297 k-points, bands at 140 k-points): 20 s on 16 vCPUs (Intel Xeon).", "r²SCAN single point with density of states (9 atoms, 144 k-points, 1,152-point k-mesh for the density of states): 49 s on 4 vCPUs (Intel Xeon).", "r²SCAN+SOC single point with density of states (9 atoms, 144 k-points, 1,152-point k-mesh for the density of states): 51 s on 16 vCPUs (Intel Xeon).", "Together these used 87 vCPU-minutes."]}}